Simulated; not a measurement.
{"formula": "CaZnSn", "space_group": "P6_3mc", "property": "electric field gradients and quadrupole couplings", "method": {"name": "r²SCAN", "program": "dft", "known_error": "In our tests on 74 crystals, 83 quadrupole couplings of various elements lay typically 10% from the measured ones, and within 25% four times in five, though small ones can be far off."}, "notes": ["The gradients are for atoms at rest. Vzz is the tensor's principal value of largest size. A coupling is the size of eQVzz/h, for the isotope's tabulated quadrupole moment Q (Stone, IAEA, INDC(NDS)-0833, 2021).", "Spin–orbit coupling is left out, which can move the gradients at and beside Sn. In our tests it moved some heavy elements' by next to nothing, and Bi's in Bi₂Se₃ by over half."], "caution": "Some of these results are doubtful; see the notes after them.", "values": {"sites": {"Ca": {"Vzz_1e21_V_per_m2": 0.2, "asymmetry": 0.0, "isotope": "43Ca", "quadrupole_coupling_size_MHz": 0.193, "highest_NQR_line_MHz": 0.041}, "Zn": {"Vzz_1e21_V_per_m2": 3.05, "asymmetry": 0.0, "Vzz_axis": "along c (towards a neighbouring Sn)", "isotope": "67Zn", "quadrupole_coupling_size_MHz": 9.01, "highest_NQR_line_MHz": 2.7}, "Sn": {"Vzz_1e21_V_per_m2": 3.75, "asymmetry": 0.0}}}, "structure": {"cell": {"a": 4.644, "c": 7.58}, "sites": [["Ca", "2a", 0, 0, 0], ["Zn", "2b", "1/3", "2/3", 0.1885], ["Sn", "2b", "1/3", "2/3", 0.7804]], "relaxed_in": "r²SCAN", "starting_structure": "a measured one from the Crystallography Open Database"}, "ground_state": {"method": "r²SCAN", "program": "dft", "energy_above_hull_meV_per_atom": 0, "magnetic_order": "none"}, "notes_on_the_results": {"notes": ["At Ca and Sn, a coarser mesh of k-points may change the gradient by up to a quarter, or by 0.04 × 10²¹ V/m² where it is small."]}, "run_times": {"this_property": ["r²SCAN single point with electric field gradients, 2 runs (6 atoms): 20 s (1,764 k-points) and 27 s (3,300 k-points) on 4 vCPUs (AMD EPYC)."]}}